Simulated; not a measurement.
{"formula": "GaAlTeS", "space_group": "P3m1", "property": "relaxed structure and formation energy", "method": {"name": "r²SCAN+rVV10", "program": "dft", "known_error": "On layered crystals in our tests, it missed measured formation enthalpies by 0.08 eV per atom and volumes by 1.9% on average. Its competing phases and elements may have used any of our builds. Put on one zero, their energies agreed within 0.13 meV per atom in nine of ten, but about one magnetic run in fifty ended in another state."}, "notes": ["The values with spin–orbit coupling rest on a further run, with no atom moved. All the others leave it out.", "The hull is built from a list of measured and predicted phases of these elements, in the same method. Most of those were relaxed by a learned potential and then loosely by DFT, which in a few left the potential's cell as it was.", "Our list of phases has no other structure of this formula, so none was compared.", "The gap in r²SCAN+rVV10 is typically 20 to 30% too narrow, by our tests.", "With spin–orbit coupling a gap in r²SCAN+rVV10 is usually too narrow, so it needn't be nearer the real one than the gap without."], "values": {"formation_energy_eV_per_atom": -0.636, "energy_above_hull_meV_per_atom": 107, "cohesive_energy_eV_per_atom": 3.73, "band_gap_eV": 1.26, "gap_is_direct": false, "least_direct_gap_eV": 1.32, "density_g_per_cm3": 4.08, "volume_Å3_per_atom": 26.09, "magnetic_order": "none", "formation_energy_with_spin_orbit_eV_per_atom": -0.632, "band_gap_with_spin_orbit_eV": 0.97, "least_direct_gap_with_spin_orbit_eV": 1.03, "dimensions_of_bonding": 2, "is_polar": true, "nearest_neighbours_Å": {"Al–S": 2.39, "Ga–Al": 2.46, "Ga–Te": 2.61}, "neighbours": {"Ga": "1 Al at 2.46 Å and 3 Te at 2.61 Å [GaTe₃, with angles of 95°]", "Al": "3 S at 2.39 Å and 1 Ga at 2.46 Å [AlS₃, with angles of 107°]", "Te": "3 Ga at 2.61 Å", "S": "3 Al at 2.39 Å"}, "shortest_distances_of_other_pairs_Å": {"Ga–Ga": 3.84, "Al–Al": 3.84}, "lowest_mixture_of_other_formulas": [{"formula": "Al2TeS2", "space_group": "I4_1md", "share_of_atoms": 0.625, "formation_energy_eV_per_atom": -1.023, "structure_is_by_analogy": true}, {"formula": "GaTe", "space_group": "C2/m", "share_of_atoms": 0.25, "formation_energy_eV_per_atom": -0.416, "structure_is_from": "the Materials Project"}, {"formula": "Ga", "share_of_atoms": 0.125}], "energy_above_that_mixture_meV_per_atom": 107}, "structure": {"cell": {"a": 3.842, "c": 8.163}, "sites": [["Ga", "1a", 0, 0, 0], ["Al", "1a", 0, 0, 0.3016], ["Te", "1b", "1/3", "2/3", 0.8325], ["S", "1c", "2/3", "1/3", 0.4104]], "relaxed_in": "r²SCAN+rVV10", "before_relaxation": {"source": "a calculated one from the Alexandria database", "space_group": "P3m1", "cell": {"a": 3.878, "c": 9.126}, "sites": [["Ga", "1a", 0, 0, 0], ["Al", "1a", 0, 0, 0.2725], ["Te", "1b", "1/3", "2/3", 0.8476], ["S", "1c", "2/3", "1/3", 0.3713]]}}, "notes_on_the_results": {"notes": ["DFT reaches this structure both by itself and after a learned potential has taken the relaxation's first steps. No distortion of lower symmetry was looked for, except any that an order of spins or orbitals brings, so the crystal may be unstable against one.", "Through its 3 Te, Ga shares corners with 6 Ga (Ga–Te–Ga 95°). Through its 3 S, Al shares corners with 6 Al (Al–S–Al 107°).", "The strongest bonds, judged by their lengths, form layers, and the shortest contact between those is Te–S at 4.10 Å.", "The formation energy is relative to α-Ga, fcc Al, trigonal Te and orthorhombic S₈.", "No moments survive from a start with parallel spins.", "The band gap is indirect, from A to L. The least direct gap lies at A."]}, "run_times": {"relaxation_and_ground_state": ["The learned potential PET-MAD, first guess at the structure, which DFT may not use (4 atoms): 16 s on 4 vCPUs (AMD EPYC).", "r²SCAN+rVV10 single point, 3 runs (4 atoms): from 5 s (75 k-points) to 8 s (72 k-points, spin-polarised) on 4 vCPUs (AMD EPYC), summing to 21 s.", "r²SCAN+rVV10 relaxation, 4 runs (4 atoms): from 6 s (75 k-points, 2 steps) to 19 s (450 k-points, 7 steps) on 4 vCPUs (AMD EPYC), summing to 48 s.", "r²SCAN+rVV10 single point with band energies, 3 runs (4 atoms, 108 k-points): from 5 s (bands at 9 k-points) to 10 s (bands at 100 k-points) on 4 vCPUs (AMD EPYC), summing to 24 s.", "r²SCAN+rVV10+SOC single point with band energies (4 atoms, 75 k-points, bands at 8 k-points): 8 s on 4 vCPUs (AMD EPYC).", "r²SCAN+rVV10+SOC single point with band energies (4 atoms, 75 k-points, with a search for the band edges over many further k-points): 5 s on 16 vCPUs (AMD EPYC).", "Together these used 9.1 vCPU-minutes."]}}